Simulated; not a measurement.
{"formula": "Ba3Y2O5Br2", "space_group": "I4/mmm", "property": "spin–orbit splittings at the band edges", "method": {"name": "r²SCAN with spin–orbit coupling", "program": "dft", "known_error": "In our tests on 11 semiconductors with no atom heavier than tellurium, r²SCAN's split-off energies were typically 5% under the measured ones (in Carrier and Wei, arXiv:cond-mat/0403409), while its gaps are usually too narrow, and its spin splittings have had only one test against measurement (Sakano et al., arXiv:1205.3005)."}, "notes": ["The bands, and so the gap, were made self-consistent with spin–orbit coupling, with no atom moved.", "The crystal has an inversion, which with time reversal keeps every level twofold, so no band's spins are split.", "Coordinates of k are in the reciprocal axes of the conventional cell.", "The remaining notes are on the crystal's structure and ground state.", "The gap in r²SCAN is typically 20 to 30% too narrow, by our tests."], "values": {"r²SCAN_gap_without_the_coupling_eV": 4.25, "r²SCAN_gap_with_the_coupling_eV": 4.2, "valence_top_at": "Γ", "conduction_bottom_at": "zone-boundary point k = (0, 0, 1)", "valence_spin_splitting_meV": 0, "valence_spin_splitting_coefficient_α_eV_Å": 0, "conduction_spin_splitting_meV": 0, "conduction_spin_splitting_coefficient_α_eV_Å": 0}, "structure": {"cell": {"a": 4.443, "c": 25.82}, "sites": [["Ba", "2a", 0, 0, 0], ["Ba", "4e", 0, 0, 0.1554], ["Y", "4e", 0, 0, 0.4177], ["O", "2b", 0, 0, 0.5], ["O", "8g", 0, 0.5, 0.0928], ["Br", "4e", 0, 0, 0.2953]], "relaxed_in": "r²SCAN", "starting_structure": "a calculated one from the Open Quantum Materials Database"}, "ground_state": {"method": "r²SCAN", "program": "dft", "energy_above_hull_meV_per_atom": 10, "magnetic_order": "none"}, "notes_on_the_results": {"notes": ["Without the coupling, neither edge is a threefold level that lies clear of the other bands, so no split-off energy is given."]}, "run_times": {"this_property": ["r²SCAN+SOC single point with band energies (12 atoms, 49 k-points, with a search for the band edges over many further k-points): 25 s on 16 vCPUs (Intel Xeon)."]}}